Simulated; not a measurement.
{"formula": "RaZrSi3O9", "space_group": "P-6c2", "property": "electric field gradients and quadrupole couplings", "method": {"name": "r²SCAN", "program": "dft", "known_error": "In our tests on 74 crystals, 83 quadrupole couplings of various elements lay typically 10% from the measured ones, and within 25% four times in five, though small ones can be far off."}, "notes": ["The gradients are for atoms at rest. Vzz is the tensor's principal value of largest size. A coupling is the size of eQVzz/h, for the isotope's tabulated quadrupole moment Q (Stone, IAEA, INDC(NDS)-0833, 2021). A site's number counts its element's sites in the structure's order.", "We haven't compared a gradient at Ra with measurement, so the known error doesn't cover it.", "The values leave out spin–orbit coupling.", "The remaining notes are on the crystal's structure and ground state.", "Nearly all the compounds of Ra from which the hull is built are copies of like elements' compounds, so a missing competing phase is likelier than usual.", "The gap in r²SCAN is typically 20 to 30% too narrow, by our tests."], "values": {"sites": {"Ra": {"Vzz_1e21_V_per_m2": 33.2, "asymmetry": 0.0}, "Zr": {"Vzz_1e21_V_per_m2": -0.52, "asymmetry": 0.0, "isotope": "91Zr", "quadrupole_coupling_size_MHz": 2.22, "highest_NQR_line_MHz": 0.666}, "Si": {"Vzz_1e21_V_per_m2": 2.73, "asymmetry": 0.52}, "O1": {"Vzz_1e21_V_per_m2": 7.91, "asymmetry": 0.38, "Vzz_axis": "at right angles to c", "isotope": "17O", "quadrupole_coupling_size_MHz": 4.9, "highest_NQR_line_MHz": 1.43}, "O2": {"Vzz_1e21_V_per_m2": 4.96, "asymmetry": 0.37, "Vzz_axis": "towards a neighbouring Si", "isotope": "17O", "quadrupole_coupling_size_MHz": 3.07, "highest_NQR_line_MHz": 0.898}}}, "structure": {"cell": {"a": 6.856, "c": 10.067}, "sites": [["Ra", "2a", 0, 0, 0], ["Zr", "2c", "1/3", "2/3", 0], ["Si", "6k", 0.4489, 0.0544, 0.25], ["O", "6k", 0.422, 0.2802, 0.25], ["O", "12l", 0.0852, 0.4131, 0.1175]], "relaxed_in": "r²SCAN", "starting_structure": "a guess, made by putting other elements into another crystal's structure, with its cell estimated from like compounds, by learned potentials and a fit to DFT's volumes"}, "ground_state": {"method": "r²SCAN", "program": "dft", "energy_above_hull_meV_per_atom": 0, "magnetic_order": "none"}, "notes_on_the_results": {"notes": ["By Löwdin's projections, O1's p orbital along the axis of Vzz holds 1.59 electrons, and the two across it 1.80 each on average; O2's p orbital along the axis of Vzz holds 1.63 electrons, and the two across it 1.75 each on average. These counts move charge from anions to cations, so they compare only between sites with like neighbours, and to about 0.03 electron. In our tests such counts followed large changes of a gradient, but not always those of about 10%."]}, "run_times": {"this_property": ["r²SCAN single point with electric field gradients (28 atoms, 144 k-points): 50 s on 4 vCPUs (Intel Xeon).", "r²SCAN single point (28 atoms, 144 k-points): 1.7 min on 4 vCPUs (Intel Xeon).", "Together these used 10 vCPU-minutes."]}}